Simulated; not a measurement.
{"formula": "GdNiIn2", "space_group": "Cmcm", "property": "relaxed structure and formation energy", "method": {"name": "r²SCAN", "program": "dft", "known_error": "On alloys and other crystals with few anions or none in our tests, it missed measured formation enthalpies by 0.05 eV per atom and volumes by 1.5% on average. Its competing phases and elements may have used one too. Put on one zero, their energies agreed within 0.13 meV per atom in nine of ten, but about one magnetic run in fifty ended in another state."}, "notes": ["A learned potential took the relaxation's first steps, and DFT finished it. No distortion of lower symmetry was looked for, except any that an order of spins or orbitals brings, so the crystal may be unstable against one.", "The hull is built from a list of measured and predicted phases of these elements, in the same method. Most of those were relaxed by a learned potential and then loosely by DFT, which in a few left the potential's cell as it was.", "In our tests the cohesive energies of 22 transition metals missed by 0.4 eV per atom on average, and a compound carries its elements' errors in proportion.", "The states at the Fermi level are averaged over about 0.1 eV.", "r²SCAN can choose the wrong magnetic order in a metal."], "values": {"formation_energy_eV_per_atom": -0.506, "energy_above_hull_meV_per_atom": 0, "cohesive_energy_eV_per_atom": 3.87, "band_gap_eV": 0.0, "states_at_fermi_level_per_eV_per_atom": 0.42, "unenhanced_sommerfeld_coefficient_mJ_per_K2_per_mol_of_atoms": 1.0, "density_g_per_cm3": 8.86, "volume_Å3_per_atom": 20.88, "magnetic_order": "ferromagnetic", "kind_of_order_is_decided_in_this_method": true, "net_moment_μB_per_formula_unit": 7.37, "dimensions_of_bonding": 3, "is_polar": false, "nearest_neighbours_Å": {"Ni–In": 2.66, "Gd–Ni": 2.91}, "neighbours": {"Gd": "3 Ni (1 at 2.91 and 2 at 3.17 Å) and 10 In (4 at 3.21, 2 at 3.35 and 4 at 3.43 Å)", "Ni": "6 In (2 at 2.66 and 4 at 2.72 Å) and 3 Gd (1 at 2.91 and 2 at 3.17 Å)", "In": "3 Ni (1 at 2.66 and 2 at 2.72 Å), 4 In (1 at 2.93, 1 at 3.13 and 2 at 3.17 Å) and 5 Gd (2 at 3.21, 1 at 3.35 and 2 at 3.43 Å)"}, "shortest_distances_of_other_pairs_Å": {"Gd–Gd": 3.93}, "lowest_mixture_of_other_formulas": [{"formula": "Gd5Ni6In11", "space_group": "Cmmm", "share_of_atoms": 0.75, "formation_energy_eV_per_atom": -0.471, "structure_is_by_analogy": true}, {"formula": "Gd3Ni2In4", "space_group": "P-6", "share_of_atoms": 0.204, "formation_energy_eV_per_atom": -0.549, "structure_is_by_analogy": true}, {"formula": "GdIn3", "space_group": "Pm-3m", "share_of_atoms": 0.045, "formation_energy_eV_per_atom": -0.528, "structure_is_from": "the Materials Project"}], "energy_above_that_mixture_meV_per_atom": -16}, "structure": {"cell": {"a": 4.352, "b": 10.448, "c": 7.348}, "sites": [["Gd", "4c", 0, 0.0662, 0.25], ["Ni", "4c", 0, 0.7873, 0.25], ["In", "8f", 0, 0.3543, 0.0504]], "relaxed_in": "r²SCAN", "before_relaxation": {"source": "a calculated one from the Open Quantum Materials Database", "space_group": "Cmcm", "cell": {"a": 4.354, "b": 10.54, "c": 7.396}, "sites": [["Gd", "4c", 0, 0.0679, 0.25], ["Ni", "4c", 0, 0.7856, 0.25], ["In", "8f", 0, 0.3564, 0.0499]]}}, "notes_on_the_results": {"notes": ["The formation energy is relative to ferromagnetic hcp Gd, ferromagnetic fcc Ni and tetragonal In.", "Another structure of this formula, in space group Cmcm too, lies 4 meV per atom above the crystal, which counts as a tie, and has nearly the same volume.", "The relaxed crystal is itself among the listed phases."]}, "run_times": {"relaxation_and_ground_state": ["r²SCAN single point, 5 runs (8 atoms, spin-polarised): from 10 s (72 k-points) to 29 s (320 k-points, light settings) on 4 vCPUs (AMD EPYC), summing to 1.9 min.", "r²SCAN single point, 12 runs (spin-polarised): from 11 s (16 atoms, 150 k-points, light settings) to 2.6 min (32 atoms, 192 k-points) on 16 vCPUs (AMD EPYC), summing to 5.9 min.", "r²SCAN relaxation, 4 runs (spin-polarised): from 17 s (8 atoms, 240 k-points, 6 steps) to 58 s (32 atoms, 75 k-points, 4 steps) on 16 vCPUs (AMD EPYC), summing to 2.2 min.", "r²SCAN single point with band energies (8 atoms, 768 k-points, bands at 244 k-points, spin-polarised): 41 s on 16 vCPUs (AMD EPYC).", "Together these used 2.5 vCPU-hours."]}}